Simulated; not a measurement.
{"formula": "FeNi", "space_group": "Pnma", "property": "Bader charges", "method": {"name": "r²SCAN, with Bader's analysis of the density", "program": "our DFT code", "known_error": "In our tests on over 100 crystals, our DFT code's and VASP's mean charges of an element differed by 0.01 e in the median, and by about 0.3 e at most, in perchlorates, where our DFT code's match a calculation with all the electrons."}, "notes": ["A Bader charge is not an oxidation state: in a salt it's usually smaller, and in an alloy it also counts how the atoms share the space.", "Our own script averages the atoms' charges, and gives any maximum of the density on a bond between two like atoms of a non-metal or metalloid to those atoms.", "Electrons between the atoms, as in an electride, count as an atom's unless the density has a maximum there.", "The remaining notes are on the crystal's structure and ground state.", "r²SCAN puts the magnetic metals Cr, Fe and Co too low in energy beside many of their compounds, so one that has been made can seem unstable, most of all where that element is among its competing phases.", "r²SCAN can give a metal moments that are too large, or that the real one lacks, and can choose the wrong order."], "caution": "The crystal's structure or ground state is in some doubt; see the notes after the results.", "values": {"mean_charges_e": {"Fe": 0.34, "Ni": -0.34}, "mean_basin_volumes_Å3": {"Fe": 10.8, "Ni": 11.8}}, "structure": {"cell": {"a": 8.862, "b": 4.135, "c": 4.918}, "sites": [["Fe", "4c", 0.0677, 0.25, 0.2421], ["Fe", "4c", 0.3161, 0.25, 0.4892], ["Ni", "4c", 0.0807, 0.25, 0.7498], ["Ni", "4c", 0.3321, 0.25, 0.9874]], "relaxed_in": "r²SCAN", "starting_structure": "a calculated one from the Alexandria database"}, "ground_state": {"method": "r²SCAN", "program": "our DFT code", "energy_above_hull_meV_per_atom": 52, "magnetic_order": "ferromagnetic"}, "notes_on_the_results": {"notes": ["The remaining notes are on the crystal's structure and ground state.", "The crystal lies 52 meV per atom above another structure of this formula, a measured one (COD 9010017) in space group P4/mmm."]}, "run_times": {"this_property": ["Our DFT code, r²SCAN single point with Bader charges (16 atoms, 500 k-points, spin-polarised): 2.8 min on 16 vCPUs (Intel Xeon)."]}}